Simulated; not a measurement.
{"formula": "CsPbBr3", "space_group": "Pnma", "property": "relaxed structure and formation energy", "method": {"name": "r²SCAN+rVV10", "program": "dft", "known_error": "On compounds with a large volume per atom in our tests, it missed measured formation enthalpies by 0.06 eV per atom and volumes by 1.7% on average. Its competing phases and elements may have used any of our builds. Put on one zero, their energies agreed within 0.13 meV per atom in nine of ten, but about one magnetic run in fifty ended in another state."}, "notes": ["A learned potential took the relaxation's first steps, and DFT finished it. No distortion of lower symmetry was looked for, except any that an order of spins or orbitals brings, so the crystal may be unstable against one.", "The values with spin–orbit coupling rest on a further run, with no atom moved. All the others leave it out. In our tests on four compounds of Pb, formation energies lay 0.12 eV per atom below measured enthalpies on average without the coupling, and 0.03 below with it.", "The hull is built from a list of measured and predicted phases of these elements, in the same method. Most of those were relaxed by a learned potential and then loosely by DFT, which in a few left the potential's cell as it was.", "Without spin–orbit coupling, which lowers free atoms of Tl, Pb, Bi and Po, the cohesive energy is too high.", "A label such as Br1 counts that element's sites, in the structure's order.", "The formation energy is relative to bcc Cs, fcc Pb and solid Br₂.", "The relaxed crystal is itself among the listed phases, one from the Materials Project.", "Without spin–orbit coupling, the gap in r²SCAN+rVV10 of a halide of Tl or Pb is typically about 10% too narrow.", "With spin–orbit coupling a gap in r²SCAN+rVV10 is usually too narrow, so it needn't be nearer the real one than the gap without."], "values": {"formation_energy_eV_per_atom": -1.492, "energy_above_hull_meV_per_atom": 0, "cohesive_energy_eV_per_atom": 3.16, "band_gap_eV": 3.24, "gap_is_direct": false, "least_direct_gap_eV": 3.34, "density_g_per_cm3": 5.23, "volume_Å3_per_atom": 36.85, "magnetic_order": "none", "formation_energy_with_spin_orbit_eV_per_atom": -1.436, "band_gap_with_spin_orbit_eV": 2.73, "least_direct_gap_with_spin_orbit_eV": 2.81, "dimensions_of_bonding": 3, "is_polar": false, "nearest_neighbours_Å": {"Pb–Br": 2.85, "Cs–Br": 3.65}, "neighbours": {"Cs": "9 Br at 3.65 to 3.80 Å", "Pb": "6 Br at 2.85 to 3.22 Å [PbBr₆ octahedron, uneven bonds, angles 83 to 98°]", "Br1": "1 Pb at 2.85 Å and 4 Cs at 3.65 Å", "Br2": "2 Pb at 3.03 Å (98° apart) and 3 Cs (2 at 3.71 and 1 at 3.76 Å)", "Br3": "3 Pb (2 at 3.08 and 1 at 3.22 Å) and 2 Cs at 3.75 and 3.80 Å"}, "lowest_mixture_of_other_formulas": [{"formula": "CsPb2Br5", "space_group": "I4/mcm", "share_of_atoms": 0.686, "formation_energy_eV_per_atom": -1.345, "structure_is_from": "the Materials Project"}, {"formula": "Cs4PbBr6", "space_group": "R-3c", "share_of_atoms": 0.314, "formation_energy_eV_per_atom": -1.802, "structure_is_from": "the Materials Project"}], "energy_above_that_mixture_meV_per_atom": -3}, "measured": ["Measured: density 4.86 g/cm³ (orthorhombic).", "Measured: density 4.87 g/cm³ (orthorhombic, 300 K).", "Measured: volume 39.66 Å³/atom (293 K, diffraction).", "Measured: volume 39.83 Å³/atom (diffraction)."], "structure": {"cell": {"a": 9.678, "b": 4.562, "c": 16.691}, "sites": [["Cs", "4c", 0.088, 0.25, 0.171], ["Pb", "4c", 0.3379, 0.25, 0.9375], ["Br", "4c", 0.1969, 0.25, 0.7873], ["Br", "4c", 0.3373, 0.25, 0.5011], ["Br", "4c", 0.4684, 0.25, 0.1151]], "relaxed_in": "r²SCAN+rVV10", "before_relaxation": {"source": "a calculated one from the Materials Project", "space_group": "Pnma", "cell": {"a": 9.846, "b": 4.609, "c": 16.951}, "sites": [["Cs", "4c", 0.0876, 0.25, 0.1716], ["Pb", "4c", 0.3365, 0.25, 0.938], ["Br", "4c", 0.1986, 0.25, 0.7889], ["Br", "4c", 0.3358, 0.25, 0.5006], ["Br", "4c", 0.4718, 0.25, 0.1128]]}}, "notes_on_the_results": {"notes": ["Through its 6 Br, Pb shares edges with 4 Pb. That count leaves out Cs.", "Another structure of this formula, a measured one (COD 4510745) in space group Pnma too but with its atoms arranged differently, lies 14 meV per atom above the crystal.", "No moments survive from a start with parallel spins.", "The band gap is indirect, from a point near k = (0, 0.36, 0) to a point near k = (0.42, 0, 0). The least direct gap lies at a point near k = (0.38, 0, 0). Here k is in the reciprocal axes of the conventional cell."]}, "run_times": {"relaxation_and_ground_state": ["r²SCAN+rVV10 single point (20 atoms, 16 k-points, spin-polarised): 9 s on 16 vCPUs (AMD EPYC).", "r²SCAN+rVV10 single point (20 atoms, 8 k-points): 12 s on 4 vCPUs (AMD EPYC).", "r²SCAN+rVV10 relaxation, 2 runs (20 atoms): 14 s (60 k-points, 2 steps) and 21 s (16 k-points, 8 steps) on 16 vCPUs (AMD EPYC).", "r²SCAN+rVV10 single point with band energies, 4 runs (20 atoms, 16 k-points): from 7 s (bands at 13 k-points) to 13 s (bands at 33 k-points) on 16 vCPUs (AMD EPYC), summing to 43 s.", "r²SCAN+rVV10+SOC single point with band energies, 2 runs (20 atoms, 8 k-points): 18 s (with a search for the band edges over many further k-points) and 26 s (bands at 16 k-points) on 16 vCPUs (AMD EPYC).", "Together these used 36 vCPU-minutes."]}}